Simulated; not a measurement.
{"formula": "GaSb", "space_group": "F-43m", "property": "quasiparticle band gap", "method": {"name": "G₀W₀ from r²SCAN, without phonons or spin–orbit coupling, but for the values that name the coupling", "program": "dft", "known_error": "In our tests on 16 semiconductors with heavy atoms, none an oxide, G₀W₀ from r²SCAN missed the measured band gap by 0.2 eV on average without spin–orbit coupling, and by 0.13 with it."}, "notes": ["For the gap with spin–orbit coupling, each band edge is moved as the coupling moves it in r²SCAN.", "The DFT code gives the quasiparticle levels, and our own scripts extrapolate them in plane waves and k-points and interpolate them onto a denser mesh of k-points."], "values": {"band_gap_eV": 0.92, "gap_type": "direct", "valence_top_at": "Γ", "conduction_bottom_at": "Γ", "least_direct_gap_eV": 0.92, "numerical_error_eV": 0.07, "quasiparticle_weight_at_valence_top": 0.76, "quasiparticle_weight_at_conduction_bottom": 0.77, "gap_between_the_same_states_in_r²SCAN_eV": 0.52, "gap_between_the_same_states_with_bare_exchange_eV": 5.2, "band_gap_with_spin_orbit_eV": 0.7, "least_direct_gap_with_spin_orbit_eV": 0.7}, "measured": ["The measured band gap is 0.812 eV, extrapolated to 0 K, by photoluminescence, on a bulk sample, taken here to be of the form with space group F-43m (quoted by Liu et al., arXiv:cond-mat/0204296, 2002).", "A measured gap includes the effects of vibrations and of spin–orbit coupling, which usually narrow it, and an optical one is lower again by the exciton's binding. Where the gap is indirect, a value that isn't said to be direct or indirect may be the lowest direct gap.", "Measured: band gap 0.75 eV (zincblende, 300 K, direct).", "Measured: band gap 0.68 eV (sphalerite, 298 K).", "Measured: band gap 0.7 eV (zincblende, 300 K).", "Measured: band gap 0.72 eV (sphalerite).", "Measured: band gap 0.67 eV (direct).", "Measured: band gap 0.7 eV (ZnS type, 298 K)."], "structure": {"cell": {"a": 6.104}, "sites": [["Ga", "4a", 0, 0, 0], ["Sb", "4c", 0.25, 0.25, 0.25]], "relaxed_in": "r²SCAN+rVV10", "starting_structure": "a calculated one from the Materials Project"}, "ground_state": {"method": "r²SCAN+rVV10", "program": "dft", "energy_above_hull_meV_per_atom": 0, "band_gap_eV": 0.51, "band_gap_with_spin_orbit_eV": 0.3, "magnetic_order": "none"}, "notes_on_the_results": {"notes": ["G₀W₀ starts from r²SCAN without rVV10, whose gap on this structure is 0.52 eV.", "On 343 k-points, with the screening and the empty bands cut off at 100 eV, G₀W₀'s gap is an unconverged 1.00 eV. Extrapolating the mesh, from 128 and 343 points, changes that by +0.05 eV. Extrapolating the basis, by runs with harder PAW files and cutoffs of up to 600 eV on a coarser mesh, changes it by −0.13 eV. The numerical error is about ±0.07 eV, mostly from the basis."]}, "run_times": {"this_property": ["G₀W₀@r²SCAN quasiparticle energies with their ground state, 6 runs (2 atoms): from 4 s (2×2×2 k-mesh, 143 bands, 100 eV screening cutoff) to 8.7 min (2×2×2 k-mesh, 1,919 bands, 600 eV screening cutoff) on 4 vCPUs (Intel Xeon), summing to 17 min.", "r²SCAN+rVV10 single point with band energies (2 atoms, 7×7×7 k-mesh, bands at 25 k-points): 3 s on 4 vCPUs (Intel Xeon).", "r²SCAN single point, 2 runs (2 atoms): 2 s (6×6×6 k-mesh) and 2 s (9×9×9 k-mesh) on 4 vCPUs (Intel Xeon).", "r²SCAN single point with band energies, 2 runs (2 atoms, 7×7×7 k-mesh): 2 s (bands at 9 k-points) and 3 s (bands at 83 k-points) on 4 vCPUs (Intel Xeon).", "r²SCAN+SOC single point with band energies (2 atoms, 7×7×7 k-mesh, with a search for the band edges): 11 s on 4 vCPUs (Intel Xeon).", "Together these used 69 vCPU-minutes."]}}